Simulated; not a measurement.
{"formula": "Rb3AlBi2", "space_group": "Ibam", "property": "effective masses", "method": {"name": "r²SCAN+rVV10 without spin–orbit coupling or phonons, as the bare bands' conductivity masses, averaged over each edge's carriers at 300 K", "program": "The DFT code and BoltzTraP2 26.3.1"}, "notes": ["A carrier's mass is the harmonic mean over directions.", "The distance to the next band is the least at one k-point, among the states within 0.1 eV of the edge.", "Spin–orbit coupling on its heavy atoms can change the masses markedly.", "Coordinates of k are in the reciprocal axes of the conventional cell.", "The remaining notes are on the crystal's structure and ground state.", "The ground state's two gaps alone don't show whether spin–orbit coupling has inverted the bands.", "Without spin–orbit coupling, the gap in r²SCAN+rVV10 of a compound of Pb, Bi or Po can be far wider than the real one, as it is in PbTe and Bi₂Te₃.", "With spin–orbit coupling a gap in r²SCAN+rVV10 is usually too narrow, unless the bands are inverted, so it needn't be nearer the real one than the gap without."], "caution": "Some of these results are doubtful; see the notes after them.", "values": {"electron_mass_mₑ": 0.11, "electron_masses_by_direction_mₑ": {"along a": 0.098, "along c": 0.12, "along b": 0.13}, "electron_density_of_states_mass_mₑ": 0.11, "effective_density_of_conduction_states_at_300_K_per_cm3": 8.7e+17, "conduction_bottom_at": "Γ", "distance_to_the_next_conduction_band_eV": 1.14, "hole_mass_mₑ": 1.0, "hole_masses_by_direction_mₑ": {"along c": 0.57, "along a": 0.83, "along b": 32}, "hole_density_of_states_mass_mₑ": 2.0, "effective_density_of_valence_states_at_300_K_per_cm3": 7e+19, "valence_top_at": "near k = (0, 0.44, 0)", "distance_to_the_next_valence_band_eV": 0.13}, "structure": {"cell": {"a": 8.874, "b": 15.549, "c": 7.418}, "sites": [["Rb", "4a", 0, 0, 0.25], ["Rb", "8j", 0.2015, 0.3257, 0], ["Al", "4b", 0.5, 0, 0.25], ["Bi", "8j", 0.1805, 0.5923, 0]], "relaxed_in": "r²SCAN+rVV10", "starting_structure": "a guess, made by putting other elements into another crystal's structure, and relaxing or resizing it with learned potentials"}, "ground_state": {"method": "r²SCAN+rVV10", "program": "dft", "energy_above_hull_meV_per_atom": 4, "magnetic_order": "none"}, "notes_on_the_results": {"notes": ["The valence band comes within 0.02 eV of its top at Γ too.", "Spin–orbit coupling may invert these bands, which would make these masses false."], "on_the_method": {"known_error": "Spin–orbit coupling takes much of this crystal's gap, so these masses can be far off, which our tests don't cover."}}, "run_times": {"this_property": ["r²SCAN+rVV10 single point with band energies, 6 runs (12 atoms, 48 k-points): from 11 s (bands at 26 k-points) to 48 s (bands at 320 k-points) on 16 vCPUs (Intel Xeon), summing to 2.9 min.", "r²SCAN+rVV10 single point with band energies (12 atoms, 48 k-points, bands at 1 k-point): 29 s on 4 vCPUs (Intel Xeon).", "BoltzTraP2, band interpolation and Boltzmann transport (12 atoms, 5 bands, 566 irreducible k-points): 16 s on 4 vCPUs (AMD EPYC).", "Together these used 50 vCPU-minutes."]}}